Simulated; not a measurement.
{"formula": "CrPd2Pt9", "space_group": "P4/mmm", "property": "magnetic ground state among collinear orders", "method": {"name": "r²SCAN", "program": "dft", "known_error": "On metals of V to Ni other than oxides and halides in our tests, it told rightly whether a magnet has a net moment or is an antiferromagnet in 82 of 96, made strong magnets' net moments 14% too large on average, and gave moments to 13 of 22 that have no magnetic order. Its competing phases and elements may have used any of our builds. Put on one zero, their energies agreed within 0.13 meV per atom in nine of ten, but about one magnetic run in fifty ended in another state."}, "notes": ["The moments are spins alone, and a site's is that within a sphere whose radius is about 0.4 of its atom's shortest bond.", "The values with spin–orbit coupling rest on a further run, with no atom moved and the spins started along c. All the others leave it out.", "r²SCAN puts the magnetic metals Cr, Fe and Co too low in energy beside many of their compounds, so one that has been made can seem unstable, most of all where that element is among its competing phases.", "Plain r²SCAN's moments in the antiferromagnetic metals that we tested were about right where the measured ones are large, but 1 to 2 μB too high where those are about 2 μB or less. Plain r²SCAN also gives moments, small or large, to many metals that have no magnetic order."], "caution": "Some of these results are doubtful; see the notes after them.", "values": {"magnetic_order": "antiferromagnetic", "kind_of_order_is_decided_in_this_method": false, "net_moment_μB_per_formula_unit": 0.0, "site_moments_μB": {"Cr": [3.04, -3.04], "Pd": [0.15, -0.15]}, "with_spin_orbit": {"sizes_of_spin_moments_μB": {"Cr": 3.04}}, "without_it_on_the_same_k_points": {"sizes_of_spin_moments_μB": {"Cr": 3.05}}, "list_of_orders": [{"order": "spins opposed in all of the Cr–Cr pairs at 3.91 Å and half at 11.78 Å", "energy_meV_per_magnetic_atom": -1.9}, {"order": "parallel spins", "energy_meV_per_magnetic_atom": 0}, {"order": "the ground state's order (spins opposed in all of the Cr–Cr pairs at 3.91 Å and none at 11.78 Å)", "energy_meV_per_magnetic_atom": 9.1}, {"order": "spins opposed in all of the Cr–Cr pairs at 3.91 Å and all at 11.78 Å", "energy_meV_per_magnetic_atom": 11.9}]}, "structure": {"cell": {"a": 3.91, "c": 11.804}, "sites": [["Cr", "1a", 0, 0, 0], ["Pd", "2g", 0, 0, 0.332], ["Pt", "1c", 0.5, 0.5, 0], ["Pt", "2e", 0, 0.5, 0.5], ["Pt", "2h", 0.5, 0.5, 0.3308], ["Pt", "4i", 0, 0.5, 0.1616]], "relaxed_in": "r²SCAN", "starting_structure": "a calculated one from the Alexandria database"}, "ground_state": {"method": "r²SCAN", "program": "dft", "energy_above_hull_meV_per_atom": 1}, "notes_on_the_results": {"notes": ["By their coarse meshes of k-points, the list's energies can be several meV off.", "The magnetic order is undecided, since the lowest states are too close to rank with confidence. One of them has a net moment of 2.6 μB per formula unit, and the values are for another. Spins are opposed in all of the Cr–Cr pairs at 3.91 Å and in none at 5.53 Å. The spins form alternating (110) layers, 2.8 Å apart.", "This is the lowest state found from eight collinear starts. The list's distances and energies, per Cr, are from rougher runs with fewer k-points, on the structure relaxed from parallel spins. With the two compared states relaxed and with the full k-points, this state lies 3.5 meV per Cr below parallel spins. The order that is lowest in the list ends 2.1 meV per Cr above this one. The list leaves out further states, from +28 up."]}}